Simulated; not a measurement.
{"formula": "ZnVSiO5", "space_group": "P-1", "property": "orbital make-up of the electronic states", "method": {"name": "r²SCAN+U (U = 1 eV on V), with Löwdin's projections of the states", "program": "our DFT code", "known_error": "In our tests on eleven compounds of Cr to Ni, VASP's U, which acts on other orbitals than our DFT code's, gave the d states 1 to 9 points more of the valence edge, in one made the lowest empty state another band's, and moved the d states' centre up by up to 0.4 eV and the anion's p down by up to 0.6 in the five where those were compared, while another choice of orbitals often changes a share by 10 to 60% of itself."}, "notes": ["Our DFT code projects the states on free atoms' orbitals, made orthogonal by Löwdin's method, and our own script averages over energy, so counts and shares are approximate.", "A shell's centre is the mean energy of the middle 80% of its filled states, over all its element's atoms, and its marks are the means around their 10% and 90% points. Its count includes its share of the bonds, so a formally empty shell has one too.", "What a shell has below the lowest energy that is counted, as in the 2s bands of N, O and F, is left out, so its count can be short.", "In our tests against measurement (in arXiv:1505.05245 and arXiv:2007.11150), r²SCAN put the d states of Zn and Cd 1.6 to 3.2 eV too high.", "Energies are from the valence-band top, and states are counted down to −12 eV, or −17 for Zn 3d. A shell may have gaps between its marks, so its centre is a mean and needn't be a level. Weight in a distant band can pull a mark far out, and the centre too.", "The U lowers the filled states of the shell that it acts on and raises the empty ones, so these figures depend on its size.", "The shares of the highest filled and the lowest empty state are means over any states that are degenerate with them. Those within 0.3 eV can differ, since a flatter band nearby can outweigh that state.", "The rest of the states lies in shells that aren't named, such as most elements' outer s, or in no orbital, as between the atoms. Most metals' empty p shells aren't projected on, so their neighbours' counts and shares take in part of that weight.", "The remaining notes are on the crystal's structure and ground state.", "r²SCAN+U can choose the wrong magnetic order, or give one to a crystal that really has none.", "A U can give moments to a compound with one d electron that really has none, as it does the metal SrVO₃, and VO₂, whose ions really pair."], "caution": "The crystal's structure or ground state is in some doubt; see the notes after the results.", "values": {"filled_shells": {"Zn 3d": {"electrons_per_atom": 9.9, "centre_eV": -5.38, "lower_mark_eV": -6.5, "upper_mark_eV": -3.2}, "V 3d": {"electrons_per_atom": 2.9, "centre_eV": -3.45, "lower_mark_eV": -6.5, "upper_mark_eV": -0.2}, "Si 3p": {"electrons_per_atom": 0.9, "centre_eV": -5.46, "lower_mark_eV": -6.8, "upper_mark_eV": -2.9}, "O 2p": {"electrons_per_atom": 5.1, "centre_eV": -3.87, "lower_mark_eV": -6.8, "upper_mark_eV": -1.7}}, "shares_within_0.3_eV_of_the_valence_band_top_percent": {"V 3d": 66, "O 2p": 30, "Zn 3d": 1, "Si 3p": 1, "the rest": 3}, "shares_within_0.3_eV_of_the_conduction_band_bottom_percent": {"V 3d": 79, "O 2p": 17, "Si 3p": 1, "the rest": 4}, "shares_of_the_highest_filled_state_percent": {"V 3d": 63, "O 2p": 34, "Zn 3d": 1, "the rest": 2}, "shares_of_the_lowest_empty_state_percent": {"V 3d": 82, "O 2p": 15, "Si 3p": 1, "the rest": 2}, "other_spins_edge_below_the_valence_band_top_eV": 1.28, "other_spins_edge_above_the_conduction_band_bottom_eV": 0.81, "top_and_bottom_have_opposite_spins": false}, "structure": {"cell": {"a": 5.139, "b": 5.46, "c": 7.087, "alpha": 106.6, "beta": 107.04, "gamma": 101.23}, "sites": [["Zn", "2i", 0.274, 0.6627, 0.2733], ["V", "1a", 0, 0, 0], ["V", "1b", 0, 0, 0.5], ["Si", "2i", 0.3154, 0.6461, 0.7571], ["O", "2i", 0.0818, 0.6514, 0.8727], ["O", "2i", 0.1026, 0.955, 0.2715], ["O", "2i", 0.2389, 0.7682, 0.5719], ["O", "2i", 0.3379, 0.3415, 0.6667], ["O", "2i", 0.3653, 0.1888, 0.0675]], "relaxed_in": "r²SCAN+U (U = 1 eV on V)", "starting_structure": "a calculated one from the Alexandria database"}, "ground_state": {"method": "r²SCAN+U", "program": "our DFT code", "energy_above_hull_meV_per_atom": 46, "magnetic_order": "ferromagnetic", "kind_of_order_is_decided_in_this_method": false}, "notes_on_the_results": {"notes": ["The remaining notes are on the crystal's structure and ground state.", "The magnetic order is undecided, since the lowest states are too close to rank with confidence.", "The gap depends on the order: in r²SCAN+U and on the same k-points, another state, with opposed spins and no net moment, has a gap that is 0.11 eV wider.", "The electrons with a U may settle in several states, and this is the lowest that a search found in this cell."]}, "run_times": {"this_property": ["Our DFT code, r²SCAN+U single point with density of states (16 atoms, 120 k-points, 1,188-point k-mesh for the density of states, spin-polarised): 63 s on 16 vCPUs (AMD EPYC)."]}}